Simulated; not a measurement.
{"formula": "YbPdAl", "space_group": "Pnma", "property": "optical response and colour of a metal", "method": {"name": "r²SCAN", "program": "dft", "known_error": "In our tests on 21 metals, its reflectance near 633 nm missed the measured one by 4 percentage points in the median, but by 19 to 28 in copper, TiN and AuAl₂, and in an earlier test by 38 in VN."}, "notes": ["The spectrum is that of independent particles, without local fields or spin–orbit coupling. The free electrons' damping isn't calculated, but taken as 0.1 eV. The transitions between bands are smeared by 0.1 eV, and their lifetimes, which would smooth peaks and dips, are left out.", "A reflectance is a flat surface's at normal incidence, and the colour is that of its mirror reflection in daylight. They and ε are means over polarisations. The film is free-standing and has that mean ε, and the sunlight is AM1.5G. The sphere is far smaller than the wavelength, and a value for a range is a mean over photon energy. The dip is the lowest clear local minimum from 390 to 750 nm, and its place is only rough.", "Correlation, which makes the electrons of a narrow f band heavier, is left out, so the real plasma energies are probably lower. r²SCAN misplaces the f levels of Yb, so the transitions from or to them are unreliable.", "The lowest plasmon is taken as the first energy at which ε₁ rises through zero with an ε₂ under 2, or under 5 if that zero is sharp. The strongest peak of energy loss can lie far higher. Over 8 eV ε₁ often grazes zero, so the plasmon can be many eV wide, and another zero could have counted. Its energy hasn't been tested against measurement.", "The remaining notes are on the crystal's structure and ground state.", "r²SCAN binds trivalent Yb too weakly, by about 0.6 eV for each Yb atom beyond its usual error, and divalent YbCl₂ by 0.4, in our tests against measurement. It also puts Yb's filled 4f levels too high, which narrows the gap of a compound of divalent Yb or closes it."], "caution": "The crystal's structure or ground state is in some doubt; see the notes after the results.", "values": {"unscreened_plasma_energy_of_free_electrons_eV": 3.25, "least_unscreened_plasma_energy_over_polarisations_eV": 1.9, "polarisation_of_plasmon_and_onset": "along b", "lowest_plasmon_eV": 14.29, "interband_onset_eV": null, "reflectance_percent": {"450 nm": 59, "550 nm": 62, "633 nm": 60, "650 nm": 60}, "permittivity_at_633_nm": {"ε1": -4.3, "ε2": 19}, "dip_in_reflectance": {"wavelength_nm": 480, "reflectance_percent": 56}, "interband_ε2": {"0.5 eV": 76, "0.75 eV": 71, "1 eV": 41, "1.25 eV": 31, "1.5 eV": 20, "2 eV": 19, "3 eV": 8.7, "5 eV": 4.6}, "plasmonic_quality_−ε1/ε2_at_633_nm": 0.23, "colour_CIELAB": {"L*": 82, "a*": 0, "b*": 3, "C*": 3}, "sunlight_absorbed_by_an_opaque_piece_percent": 35, "daylight_through_a_10_nm_film_percent": 26, "width_of_hyperbolic_range_eV": 0.0, "absorption_of_a_small_sphere_in_water_um2_per_um3": {"400 to 700 nm": 21, "700 to 1350 nm": 4.9}, "mean_interband_ε2_from_800_to_2500_nm": 47}, "structure": {"cell": {"a": 6.952, "b": 4.285, "c": 7.897}, "sites": [["Yb", "4c", 0.0315, 0.25, 0.1774], ["Pd", "4c", 0.2755, 0.25, 0.8764], ["Al", "4c", 0.1387, 0.25, 0.5602]], "relaxed_in": "r²SCAN", "starting_structure": "a calculated one from the Materials Project"}, "ground_state": {"method": "r²SCAN", "program": "dft", "energy_above_hull_meV_per_atom": 0, "magnetic_order": "none"}, "notes_on_the_results": {"notes": ["The free electrons' plasma energy is 3.25 eV (3.4 along a, 4.1 along b and 1.9 along c). The plasmon is given for light polarised along b, where the crystal conducts best. That polarisation's ε₁ first rises through zero at 5.53 eV, but with an ε₂ of 4.6 that is too damped to count as a plasmon. With such a loss a zero counts only if its width is under a fifth of its energy, and this one's width is 2.46 eV. The lowest zero that is sharp, or has little loss, is the plasmon at 14.29 eV.", "For light polarised along b, the ε₂ of the transitions between bands is already over 1 at 0.3 eV, the lowest energy that is looked at, so no onset is given. A clear window, in which it stays under 1 just above the plasmon, is looked for only where the plasmon lies under 5 eV.", "At 633 nm, by axis, ε is −11 + 15i along a, −6.2 + 17i along b and 4.3 + 25i along c. Depending on the polarisation, it reflects 67% along a, 59% along b and 55% along c, a contrast of 12 points.", "The absorption of a small sphere of it in water has no strong, clear peak between 0.5 and 5 eV, but rises to 96 μm² per μm³ by 5 eV. The sphere's plasmon needs ε₁ near −3.5 and a small ε₂.", "From 0.42 eV to 1.24 eV, ε₁ is negative for one polarisation and positive for another, and that is the widest of several such stretches. But to count as hyperbolic it has to be larger in size than ε₂ in both, and no such range is 0.05 eV wide. Within that stretch it comes nearest at 0.57 eV, where ε is −19 + 102i along a, −8.4 + 93i along b and 7.1 + 63i along c.", "The remaining notes are on the crystal's structure and ground state.", "Learned potentials relaxed some other structures of this formula and put them higher, and DFT didn't calculate them, so one may still be lower.", "Spin–orbit coupling takes the ground state's density of states at the Fermi level from 0.91 to 2.11 per eV per atom. So large a change may come from a sharp peak, and is then unreliable."]}, "run_times": {"this_property": ["r²SCAN single point with independent-particle optics (12 atoms, 240 k-points, 108 empty bands): 72 min on 4 vCPUs (AMD EPYC)."]}}